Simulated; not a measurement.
{"formula": "BaCaAs2", "space_group": "P-6m2", "property": "surface energy and band edges", "of": {"face": "(0 0 0 1)", "termination": "half a plane of Ba, with As at 1.92 Å beneath it as cut"}, "method": {"name": "r²SCAN+rVV10 on a slab, with HSE06 for the band edges that are marked so", "program": "dft", "known_error": "In our tests on ten faces, ionisation energies were on average 0.4 eV off in HSE06 and 0.8 in r²SCAN, and up to 1.1 and 1.7 too low (MgO), and seven faces' affinities 0.3 and 0.4 eV off on average, and up to 0.9 and 1.2; the surface energy is untested."}, "notes": ["The cut leaves half of one plane on each side, and a face that ends in a whole plane can have very different values.", "The cut breaks 15.3 Ba–As (3.35 Å) bonds per nm², for the two new faces together.", "The slab is bare and stoichiometric. A learned potential (PET-OMat) chose its cut and starting positions, from which r²SCAN+rVV10 relaxed it, with its middle held. A reconstruction may have been missed."], "caution": "Some of these results are doubtful; see the notes after them.", "structure": {"cell": {"a": 4.751, "c": 6.362}, "sites": [["Ba", "1a", 0, 0, 0], ["Ca", "1d", "1/3", "2/3", 0.5], ["As", "2i", "2/3", "1/3", 0.3019]], "relaxed_in": "r²SCAN+rVV10", "starting_structure": "a calculated one from the Open Quantum Materials Database", "slab": {"atoms": 24, "thickness_A": 19.1, "surface_cell": {"a": 4.75, "b": 8.23, "gamma": 90.0}}}, "values": {"surface_energy_J_per_m2": 0.92, "ionisation_energy_eV": 1.41, "electron_affinity_eV": 1.22, "ionisation_energy_hse06_eV": 1.46, "electron_affinity_hse06_eV": 0.94, "gap_at_face_eV": 0.19, "tensile_surface_stress_averaged_over_directions_N_per_m": -0.1, "outer_atoms_move_out_from_slab_middle_A": {"Ba": -0.39}}, "ground_state": {"method": "r²SCAN+rVV10", "program": "dft", "energy_above_hull_meV_per_atom": 2, "magnetic_order": "none"}, "notes_on_the_results": {"notes": ["The ionisation energy lies outside the usual range, so it may be wrong.", "The remaining notes are on the crystal's structure and ground state.", "In r²SCAN+rVV10, a gap as narrow as this crystal's is often half the real one, or less."]}, "run_times": {"this_property": ["The learned potential PET-OMat, first guess at the structure, which DFT may not use (4 atoms): 8 s on 4 vCPUs (Intel Xeon).", "The learned potential PET-OMat, screening and relaxations of candidate slabs, 3 runs (at most 128 atoms): from 24 s (1 face) to 1.9 min (12 faces) on 16 vCPUs (AMD EPYC), summing to 3.2 min.", "r²SCAN+rVV10 single point, 11 runs: from 19 s (24 atoms, 30 k-points, cell with vacuum) to 4.7 min (56 atoms, 42 k-points, cell with vacuum) on 16 vCPUs (AMD EPYC), summing to 18 min.", "r²SCAN+rVV10 single point, 9 runs: from 11 s (4 atoms, 270 k-points) to 68 s (4 atoms, 1,596 k-points) on 4 vCPUs (AMD EPYC), summing to 4.5 min.", "r²SCAN+rVV10 relaxation in a fixed cell, 7 runs (cell with vacuum): from 18 s (16 atoms, 15 k-points, 5 steps) to 3.2 min (56 atoms, 20 k-points, 5 steps) on 16 vCPUs (AMD EPYC), summing to 8.0 min.", "r²SCAN+rVV10 single point with band energies, 2 runs (24 atoms, bands at 22 k-points, cell with vacuum): 44 s (30 k-points) and 53 s (24 k-points) on 16 vCPUs (AMD EPYC).", "r²SCAN+rVV10 single point with band energies (4 atoms, 180 k-points, bands at 1 k-point): 6 s on 4 vCPUs (AMD EPYC).", "HSE06 single point with band energies (4 atoms, 180 k-points, bands at 2 k-points): 14 s on 16 vCPUs (AMD EPYC).", "HSE06 single point, 3 runs (cell with vacuum): from 43 s (16 atoms, 8 k-points) to 3.3 min (40 atoms, 9 k-points) on 16 vCPUs (AMD EPYC), summing to 4.8 min.", "Together these used 9.8 vCPU-hours.", "These runs were for 4 cuts of its faces together."]}}